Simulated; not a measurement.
{"formula": "BaNbNiAs2", "space_group": "I-4m2", "property": "relaxed structure and formation energy", "method": {"name": "r²SCAN", "program": "dft", "known_error": "On compounds other than oxides and halides in our tests, it missed measured formation enthalpies by 0.06 eV per atom and volumes by 1.6% on average. Its competing phases and elements may have used any of our builds. Put on one zero, their energies agreed within 0.13 meV per atom in nine of ten, but about one magnetic run in fifty ended in another state."}, "notes": ["A learned potential took the relaxation's first steps, and DFT finished it. No distortion of lower symmetry was looked for, except any that an order of spins or orbitals brings, so the crystal may be unstable against one.", "The hull is built from a list of measured and predicted phases of these elements, in the same method. Most of those were relaxed by a learned potential and then loosely by DFT, which in a few left the potential's cell as it was.", "In our tests the cohesive energies of 22 transition metals missed by 0.4 eV per atom on average, and a compound carries its elements' errors in proportion.", "The states at the Fermi level are averaged over about 0.1 eV.", "Our list of phases has no other structure of this formula, so none was compared."], "caution": "Some of these results are doubtful; see the notes after them.", "values": {"formation_energy_eV_per_atom": -0.834, "energy_above_hull_meV_per_atom": 39, "cohesive_energy_eV_per_atom": 4.61, "band_gap_eV": 0.0, "states_at_fermi_level_per_eV_per_atom": 0.6, "unenhanced_sommerfeld_coefficient_mJ_per_K2_per_mol_of_atoms": 1.4, "density_g_per_cm3": 6.54, "volume_Å3_per_atom": 22.27, "magnetic_order": "antiferromagnetic", "kind_of_order_is_decided_in_this_method": false, "net_moment_μB_per_formula_unit": 0.0, "dimensions_of_bonding": 3, "is_polar": false, "nearest_neighbours_Å": {"Nb–As": 2.51, "Ni–As": 2.51, "Ba–As": 3.45}, "neighbours": {"Ba": "8 As at 3.45 Å [BaAs₈ cube]", "Nb": "4 As at 2.51 Å and 4 Ni at 2.85 Å [NbAs₄ tetrahedron]", "Ni": "4 As at 2.51 Å and 4 Nb at 2.85 Å [NiAs₄ tetrahedron]", "As": "2 Nb at 2.51 Å, 2 Ni at 2.51 Å and 4 Ba at 3.45 Å"}, "shortest_distances_of_other_pairs_Å": {"Ba–Nb": 3.97, "Ba–Ni": 3.97}, "lowest_mixture_of_other_formulas": [{"formula": "NbNiAs", "space_group": "Pnma", "share_of_atoms": 0.6, "formation_energy_eV_per_atom": -0.589, "structure_is_from": "the Materials Project"}, {"formula": "BaAs", "space_group": "P-62m", "share_of_atoms": 0.4, "formation_energy_eV_per_atom": -1.3, "structure_is_by_analogy": true}], "energy_above_that_mixture_meV_per_atom": 39}, "structure": {"cell": {"a": 4.033, "c": 13.69}, "sites": [["Ba", "2a", 0, 0, 0], ["Nb", "2c", 0, 0.5, 0.25], ["Ni", "2d", 0, 0.5, 0.75], ["As", "4e", 0, 0, 0.3587]], "relaxed_in": "r²SCAN", "before_relaxation": {"source": "a calculated one from the Alexandria database", "space_group": "I-4m2", "cell": {"a": 4.073, "c": 13.659}, "sites": [["Ba", "2a", 0, 0, 0], ["Nb", "2c", 0, 0.5, 0.25], ["Ni", "2d", 0, 0.5, 0.75], ["As", "4e", 0, 0, 0.3595]]}}, "notes_on_the_results": {"notes": ["Through its 8 As, Ba shares faces with 4 Ba, edges with 4 Ba, 4 Nb and 4 Ni, and corners with 8 Nb and 8 Ni. Through its 4 As, Nb shares edges with 4 Ba and 4 Ni, and corners with 8 Ba and 4 Nb (Nb–As–Nb 107°). Through its 4 As, Ni shares edges with 4 Ba and 4 Nb, and corners with 8 Ba and 4 Ni (Ni–As–Ni 107°).", "The formation energy is relative to bcc Ba, bcc Nb, ferromagnetic fcc Ni and black As (not its usual form).", "The magnetic order is undecided, since the lowest states are too close to rank with confidence. DFT often gives a metal weak moments that the real one lacks, so this one's may not be real."]}, "run_times": {"relaxation_and_ground_state": ["The learned potential PET-OMat, first guess at the structure, which DFT may not use (5 atoms): 10 s on 4 vCPUs (AMD EPYC).", "r²SCAN single point, 7 runs: from 9 s (5 atoms, 288 k-points, light settings) to 39 s (5 atoms, 784 k-points, spin-polarised) on 4 vCPUs (Intel Xeon), summing to 2.5 min.", "r²SCAN single point, 2 runs (10 atoms, spin-polarised): 21 s (392 k-points) and 28 s (144 k-points, light settings) on 16 vCPUs (Intel Xeon).", "r²SCAN relaxation (5 atoms, 400 k-points, spin-polarised, 4 steps): 17 s on 16 vCPUs (Intel Xeon).", "r²SCAN single point (10 atoms, 144 k-points, spin-polarised, light settings): 72 s on 4 vCPUs (Intel Xeon).", "r²SCAN single point (20 atoms, 108 k-points, spin-polarised, light settings): 5.1 min on 16 vCPUs (Intel Xeon).", "r²SCAN single point with band energies (10 atoms, 392 k-points, bands at 123 k-points, spin-polarised): 54 s on 16 vCPUs (Intel Xeon).", "Together these used 2.2 vCPU-hours."]}}